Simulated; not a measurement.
{"formula": "PaSiO4", "space_group": "I4_1/amd", "property": "altermagnetism and spin splitting", "method": {"name": "r²SCAN", "program": "dft", "known_error": "Its classing of a given order agreed with a second analysis for all 137 antiferromagnets in our tests, so it is as sure as the calculated order and structure."}, "notes": ["These values belong to the calculated collinear order, which may well not be the real one, and another order would have others.", "In the calculated order, spins are opposed in half of the Pa–Pa pairs at 3.86 Å. The real crystal's pattern can be another.", "The values leave out spin–orbit coupling.", "The remaining notes are on the crystal's structure and ground state.", "Few compounds of Pa have been made, so a missing competing phase is likelier than usual.", "A partly filled 5f shell has several states in r²SCAN, and a calculation can end in one that is up to 0.1 eV per atom above the lowest, with another gap and another ranking of the magnetic orders.", "The moments on protactinium are the spins alone, without the orbital moment, which opposes the spin and is usually as large or larger. The real moments on protactinium, and their order, may be quite different, or they may vanish.", "r²SCAN puts the filled 5f levels of protactinium too high and the empty ones too low, so the real gap may be much wider than r²SCAN's, as it was by 1.5 to 2 eV in our tests of three dioxides.", "r²SCAN can choose the wrong magnetic order, or give one to a crystal that really has none."], "structure": {"origin_choice": 2, "cell": {"a": 7.05, "c": 6.314}, "sites": [["Pa", "4a", 0, 0.75, 0.125], ["Si", "4b", 0, 0.25, 0.375], ["O", "16h", 0, 0.0719, 0.2089]], "relaxed_in": "r²SCAN", "starting_structure": "a guess, made by putting other elements into another crystal's structure, and relaxing or resizing it with learned potentials"}, "values": {"is_altermagnet": false, "largest_spin_moment_within_a_sphere_μB": 0.82}, "ground_state": {"method": "r²SCAN", "program": "dft", "energy_above_hull_meV_per_atom": 13, "magnetic_order": "antiferromagnetic"}, "notes_on_the_results": {"notes": ["It isn't an altermagnet, since a translation takes one spin's atoms to the other's, which makes the two spins' bands the same at every k-point. None of the orders that were searched is one."]}}